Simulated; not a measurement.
{"formula": "La3ZnAlS7", "space_group": "P6_3", "property": "point defect", "of": {"defect": "Mg on La's site"}, "method": {"name": "r²SCAN supercell at one k-point, searched from several starting structures in PBEsol, corrected for its size, and set against HSE06's band edges", "program": "VASP 6.6.1, with our DFT code for the band edges and the permittivity, and pydefect 0.10.1 for the correction", "known_error": "Twenty-four acceptors' levels were 0.26 eV from measured ones on average, and mostly too deep; formation energies were 0.5 eV off for Schottky and Frenkel pairs, nearly all in halides, and a like calculation of neutral oxygen vacancies was 0.8 eV off."}, "notes": ["Charges from +3 to −1 were calculated, in a supercell of 48 atoms whose images lie 10.3 Å apart. There, at one mean-value k-point, away from Γ, VASP relaxed 16 defect structures with PBEsol, and then, with r²SCAN, the best at each charge that the defect held. A relaxation stops, often at its first step in the second functional, once it is predicted to gain under 4 meV more in the first or 8 meV in the second, and that gain is counted. One that runs out of steps may have up to 50 meV left. The size correction (after Kumagai and Oba) uses a static permittivity of 14.9 to 16.4 by axis.", "This Mg has no valence electron left to give once the defect's charge is −1, so at +1 the further holes are on the host's atoms. Only the nearest neighbours are listed, so longer bonds may be left out.", "The remaining notes are on the crystal's structure and ground state.", "The gap in r²SCAN is typically 20 to 30% too narrow, by our tests."], "caution": "Some of these results are doubtful; see the notes after them.", "structure": {"cell": {"a": 10.277, "c": 6.118}, "sites": [["La", "6c", 0.1377, 0.3752, 0], ["Zn", "2a", 0, 0, 0.0635], ["Al", "2b", "1/3", "2/3", 0.4189], ["S", "2b", "1/3", "2/3", 0.7827], ["S", "6c", 0.0927, 0.2486, 0.5334], ["S", "6c", 0.1037, 0.5831, 0.2723]], "relaxed_in": "r²SCAN", "starting_structure": "a calculated one from the Materials Project"}, "values": {"stable_charges": null, "transition_levels": null, "formation_energy_with_fermi_level_at_valence_band_top_eV": null, "formation_energy_with_fermi_level_in_mid_gap_eV": null}, "ground_state": {"method": "r²SCAN", "program": "our DFT code", "energy_above_hull_meV_per_atom": 7, "magnetic_order": "none"}, "notes_on_the_results": {"notes": ["The band edges are HSE06's, by our DFT code, 3.3 eV apart. Aligned by the mean electrostatic potential, HSE06's valence-band top lies 0.37 eV below r²SCAN's, and its conduction-band bottom 0.20 eV above r²SCAN's, whose gap is 2.73 eV with the supercell's settings. Unless it is said below, a deep level stays put while those edges move, so its depth changes by that edge's shift.", "The defect's levels aren't settled, since at a charge of +3 the whole cell rearranged. Started from the same rearrangement, the perfect supercell gains nothing that matters in PBEsol, so the rearrangement is the defect's own, and reaches too far for this cell.", "The study goes on without counting those runs of the defect, so none of the numbers below is settled. That leaves no calculated state at a charge of +3, though one there may be stable. It may lie far lower, so any formation energy below may be far too high, and any charge beyond those that were calculated is a guess. As the Fermi level rises through the gap, the defect's charge goes from +1 to 0, then −1. (+1/0) isn't settled: it comes out 0.19 eV above the valence-band top and 3.12 eV below the conduction-band bottom, but would move towards the trapped hole's level by as much as that one is too deep. The crossing (+1/−1) doesn't depend on that, and lies 0.48 eV above the valence-band top. (0/−1) lies 0.78 eV above the valence-band top and 2.53 eV below the conduction-band bottom: its hole traps itself on a single S (one with 1 Al and 2 La neighbours). That comes from the closed shell's own orbital, counted from the band edge, which avoids the self-interaction that spreads such a carrier. This level moves with that edge, so HSE06's shift is no part of its depth. A missing state could only deepen the acceptor level.", "At a charge of −1, it has 5 S at 2.47 to 2.80 Å, where La had 8 S at 2.87 to 3.46 Å and 1 Zn at 3.40 Å (of which 1 Zn is now 3.69 Å away and 3 S are now 3.68 to 4.18 Å away), and lies 0.8 Å off the site. At a charge of +1, it has 5 S at 2.43 to 2.96 Å and 1 Zn at 3.09 Å, where La had 8 S at 2.87 to 3.46 Å and 1 Zn at 3.40 Å (of which 3 S are now 3.48 to 4.55 Å away), and lies 0.9 Å off the site, and one S atom has moved 1.6 Å towards the defect's site, and two S have formed a bond of 2.14 Å. At a charge of 0 the defect has the trapped hole. 65% of its orbital is on one S. The S's bond to Al, of 2.23 Å, lengthens by 0.07 Å, and its 2 bonds to La, of 2.81 to 2.98 Å, lengthen by between 0.11 and 0.18 Å.", "Formation energy, not settled: 1.37 eV with the Fermi level in mid-gap (2.06 eV at the valence-band top and −0.28 eV at the conduction-band bottom), under the conditions of growth that favour the defect most, with chemical potentials, counted from the elements at 0 K, of −3.21 eV for Mg and −5.81 eV for La, in equilibrium with solid La₂S₃ from the Materials Project, solid La₉Al₅S₂₁ from the Materials Project, solid La₁₀S₁₉ from the Materials Project and solid La₃MgAlS₇ from the Materials Project. Where the energy is below zero, the defect would form until it had moved the Fermi level. These energies put the crystal 7 meV per atom above its competing phases of other formulas, which is within the functional's error, so it is taken as level with them, which narrows the chemical potentials' range or fixes them.", "At a charge of 0 the defect can capture an electron from the conduction-band bottom, which frees 2.53 eV. Its luminescence isn't settled, since its levels aren't, so these numbers are only for information. The atoms then move, by 3.4 amu^½ Å in mass-weighted distance, and give 0.52 eV to phonons, so the emission peaks at 2.01 eV. Of that relaxation, 0.17 eV is the correction for the cell's size, mostly for the ions' polarisation beyond it. The motion and its forces are only those within the cell. By the forces that set off that motion, the phonons' mean energy is 32 meV, and so the Huang–Rhys factor is 17. That makes the band 0.30 eV wide at half its height in the cold, and 0.41 eV at 300 K. The two states' parabolas cross 1.9 eV up, which is the classical barrier to capture without light. Any error in HSE06's gap passes into these energies.", "At a charge of +3 at least one starting structure didn't settle, or rearranged the whole cell, and is left out. Much of the conduction-band bottom lies on La, whose 4f levels r²SCAN misplaces, so the defect's levels are less sure than usual.", "These further numbers aren't settled. A state at a charge of +3 isn't counted, since the whole cell rearranged. If it is counted, then by r²SCAN's own states, at +3, +2, +1, 0 and −1, without the trapped one, (+3/0) lies 0.58 eV above the valence-band top.", "The remaining notes are on the crystal's structure and ground state.", "The crystal's relaxation moved far from the starting structure."]}, "run_times": {"this_property": ["Our DFT code, r²SCAN single point (24 atoms, 36 k-points): 20 s on 4 vCPUs (AMD EPYC).", "Our DFT code, HSE06 single point with band energies (24 atoms, 36 k-points, bands at 4 k-points): 4.5 min on 32 vCPUs (AMD EPYC).", "Our DFT code, r²SCAN single point with band energies (24 atoms, 45 k-points, bands at 4 k-points): 27 s on 4 vCPUs (AMD EPYC).", "Our DFT code, r²SCAN DFPT Γ-point phonons, permittivity and Born charges with their ground state (24 atoms, 45 k-points, further k-points of its own for the field's response): 2.3 min on 16 vCPUs (AMD EPYC).", "pydefect, finite-size charge corrections, 25 runs: 2 to 5 s each on 4 vCPUs (AMD EPYC), summing to 78 s.", "Its runs, timed or not, include those on the perfect crystal, and any on an element, but not those behind its hull of competing phases."]}}